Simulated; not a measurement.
{"formula": "PtGeSb", "space_group": "P2_1/c", "property": "relaxed structure and formation energy", "method": {"name": "r²SCAN", "program": "our DFT code", "known_error": "On compounds other than oxides and halides in our tests, it missed measured formation enthalpies by 0.06 eV per atom and volumes by 1.6% on average. Its competing phases and elements may have used any of our builds. Put on one zero, their energies agreed within 0.13 meV per atom in nine of ten, but about one magnetic run in fifty ended in another state."}, "notes": ["A learned potential took the relaxation's first steps, and DFT finished it. No distortion of lower symmetry was looked for, except any that an order of spins or orbitals brings, so the crystal may be unstable against one.", "The values with spin–orbit coupling rest on a further run, with no atom moved. All the others leave it out. In our tests on six compounds, our DFT code and VASP differed by 0.01 eV per atom on average in the coupling's effect on the formation energy.", "The hull is built from a list of measured and predicted phases of these elements, in the same method. Most of those were relaxed by a learned potential and then loosely by DFT, which in a few left the potential's cell as it was.", "In our tests the cohesive energies of 22 transition metals missed by 0.4 eV per atom on average, and a compound carries its elements' errors in proportion.", "The formation energy is relative to fcc Pt, diamond Ge and rhombohedral Sb."], "caution": "Some of these results are doubtful; see the notes after them.", "structure": {"cell": {"a": 6.504, "b": 6.457, "c": 6.553, "beta": 116.19}, "sites": [["Pt", "4e", 0.2209, 0.0081, 0.2124], ["Ge", "4e", 0.1541, 0.1395, 0.828], ["Sb", "4e", 0.3387, 0.6245, 0.14]], "relaxed_in": "r²SCAN", "before_relaxation": {"source": "a calculated one from the Alexandria database", "space_group": "P2_1/c", "cell": {"a": 6.553, "b": 6.517, "c": 6.61, "beta": 116.28}, "sites": [["Pt", "4e", 0.221, 0.0079, 0.2109], ["Ge", "4e", 0.1539, 0.1406, 0.8265], ["Sb", "4e", 0.3389, 0.626, 0.1388]]}}, "values": {"formation_energy_eV_per_atom": -0.463, "energy_above_hull_meV_per_atom": 0, "cohesive_energy_eV_per_atom": 4.5, "band_gap_eV": 0.0, "states_at_fermi_level_per_eV_per_atom": 0.019, "unenhanced_sommerfeld_coefficient_mJ_per_K2_per_mol_of_atoms": 0.04, "density_g_per_cm3": 10.48, "volume_Å3_per_atom": 20.58, "magnetic_order": "none", "formation_energy_with_spin_orbit_eV_per_atom": -0.451, "band_gap_with_spin_orbit_eV": 0.0, "states_at_fermi_level_with_spin_orbit_per_eV_per_atom": 0.018, "dimensions_of_bonding": 3, "is_polar": false, "nearest_neighbours_Å": {"Pt–Ge": 2.5, "Ge–Sb": 2.68}, "neighbours": {"Pt": "3 Ge (1 at 2.50, 1 at 2.51 and 1 at 2.52 Å), 3 Sb (1 at 2.69 and 2 at 2.70 Å) and 1 Pt at 2.99 Å", "Ge": "3 Pt (1 at 2.50, 1 at 2.51 and 1 at 2.52 Å) and 1 Sb at 2.68 Å", "Sb": "1 Ge at 2.68 Å and 3 Pt (1 at 2.69 and 2 at 2.70 Å)"}, "shortest_distances_of_other_pairs_Å": {"Ge–Ge": 3.57, "Sb–Sb": 3.66}, "lowest_mixture_of_other_formulas": [{"formula": "PtSb2", "space_group": "Pa-3", "share_of_atoms": 0.5, "formation_energy_eV_per_atom": -0.53, "structure_is_from": "the Materials Project"}, {"formula": "Pt2Ge3", "space_group": "Pnma", "share_of_atoms": 0.417, "formation_energy_eV_per_atom": -0.408, "structure_is_from": "the Materials Project"}, {"formula": "Ge", "share_of_atoms": 0.083}], "energy_above_that_mixture_meV_per_atom": -28}, "notes_on_the_results": {"notes": ["The states at the Fermi level are averaged over about 0.1 eV. The mesh of k-points doesn't resolve so few, so they and the Sommerfeld coefficient are only rough.", "Another structure of this formula, one built by analogy with a form of PtSiSb, in space group Pbca, lies 3 meV per atom below the crystal, which counts as a tie, and has nearly the same volume.", "No lower state came from starting with parallel spins.", "It has no gap, as the valence and conduction bands overlap, by at least 0.09 eV.", "With spin–orbit coupling it has no gap, as the valence and conduction bands overlap by at least 0.14 eV. Without it there is none, as they overlap by at least 0.09 eV. The two overlaps come from different k-points, so a change in them needn't all be the coupling's.", "Its bands, in r²SCAN, touch or overlap only slightly, and that functional can close a real gap."]}, "run_times": {"relaxation_and_ground_state": ["The learned potential PET-MAD, first guess at the structure, which DFT may not use (12 atoms): 15 s on 4 vCPUs (AMD EPYC).", "Our DFT code, r²SCAN single point, 3 runs (12 atoms): from 13 s (128 k-points, light settings) to 23 s (192 k-points) on 4 vCPUs (AMD EPYC), summing to 52 s.", "Our DFT code, r²SCAN single point, 3 runs (12 atoms): from 11 s (128 k-points, spin-polarised, light settings) to 14 s (392 k-points) on 16 vCPUs (AMD EPYC), summing to 36 s.", "Our DFT code, r²SCAN relaxation (12 atoms, 72 k-points, 8 steps): 11 s on 16 vCPUs (AMD EPYC).", "Our DFT code, r²SCAN single point with band energies (12 atoms, 90 k-points, bands at 162 k-points): 18 s on 16 vCPUs (AMD EPYC).", "Our DFT code, r²SCAN single point with band energies, 2 runs (12 atoms, 90 k-points): 16 s (bands at 10 k-points) and 20 s (bands at 35 k-points) on 4 vCPUs (AMD EPYC).", "Our DFT code, r²SCAN single point with density of states (12 atoms, 90 k-points, 720-point k-mesh for the density of states): 21 s on 16 vCPUs (AMD EPYC).", "Our DFT code, r²SCAN+SOC single point with density of states (12 atoms, 90 k-points, 720-point k-mesh for the density of states): 6.4 min on 16 vCPUs (AMD EPYC).", "Our DFT code, r²SCAN+SOC single point with band energies (12 atoms, 90 k-points, bands at 14 k-points): 19 s on 16 vCPUs (AMD EPYC).", "Together these used 2.3 vCPU-hours."]}}